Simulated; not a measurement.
{"formula": "Co3O4", "space_group": "Fd-3m", "property": "the optical frequencies, with the atoms that move in each", "method": {"name": "lattice dynamics at Γ, starting from the crystal as relaxed in r²SCAN", "program": "our DFT code", "run_in": "r²SCAN", "as_run": ["Our DFT code calculated the vibrations at Γ from displacements in r²SCAN, for the relaxed crystal, in its magnetic order and averaged over that order's domains."], "in_general": "The harmonic frequencies at the zone centre of the primitive cell are calculated in the ground state's own method and magnetic order, for a metal or an insulator. They leave out the longitudinal shift, anharmonicity and the rest of the zone, so they can't show that a crystal is stable. Against 15 or more crystals' measurements, r²SCAN's and HSE06's highest frequency was typically 2 or 3% off, more if soft. Our DFT code gives the force constants, or VASP the forces on displaced atoms, from which our own scripts take them. The scripts impose the crystal's symmetry and the acoustic sum rule, and find the modes."}, "notes": ["Our DFT code calculated the vibrations at Γ from displacements in r²SCAN, for the relaxed crystal, in its magnetic order and averaged over that order's domains."], "values": {"lowest_optical_vibration_at_Γ_in_cm⁻¹": 198, "highest_vibration_at_Γ_without_the_longitudinal_shift_in_cm⁻¹": 687}, "structure": {"origin_choice": 2, "cell": {"a": 8.045}, "sites": [["Co", "8a", 0.125, 0.125, 0.125], ["Co", "16d", 0.5, 0.5, 0.5], ["O", "32e", 0.2633, 0.2633, 0.2633]], "relaxed_in": "r²SCAN", "starting_structure": "a measured one from the Crystallography Open Database"}, "notes_on_the_results": {"notes": ["Optical vibrations at Γ in cm⁻¹, each with the element that has the largest share of its kinetic energy: 198 (×3, 92% Co), 224 (×3, 89% Co), 241 (×3, 78% Co), 366 (×2, 98% Co), 394 (×3, 93% Co), 460 (×3, 100% O), 478 (100% Co), 491 (×2, 100% O), 525 (×3, 78% O), 527 (×3, 96% O), 531 (×2, 98% O), 566 (×3, 69% O), 617 (×3, 97% O), 653 (×3, 86% O), 677 (100% O), 687 (100% O). In a polar crystal these are the transverse frequencies.", "Each element's frequency in cm⁻¹, if one of its atoms moved in every primitive cell, all in step, with the other atoms held, as a root mean square over sites and directions: Co 337 and O 541. The root mean square of all the frequencies at Γ, with the three acoustic ones as zero, is 464 cm⁻¹."]}, "run_times": {"this_calculation": ["Our DFT code, r²SCAN finite-difference Γ-point phonons with their ground state (28 atoms, 108 k-points, spin-polarised): 22 min on 16 vCPUs (AMD EPYC)."]}}